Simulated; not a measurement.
{"formula": "ZnCr2Se4", "space_group": "Fd-3m", "property": "orbital make-up of the electronic states", "method": {"name": "r²SCAN, with Löwdin's projections of the states", "program": "our DFT code", "known_error": "In our tests on 61 crystals, our DFT code and VASP agreed within 0.05 eV on a centre and 1 point on a share nine times in ten, but another choice of orbitals often changes a share by 10 to 60% of itself, and typically moves a centre by 0.1 eV, or by 0.3 for an early metal's d and 0.7 for a metal's p."}, "notes": ["Our DFT code projects the states on free atoms' orbitals, made orthogonal by Löwdin's method, and our own script averages over energy, so counts and shares are approximate.", "A shell's centre is the mean energy of the middle 80% of its filled states, over all its element's atoms, and its marks are the means around their 10% and 90% points. Its count includes its share of the bonds, so a formally empty shell has one too.", "In our tests against measurement (in arXiv:1505.05245 and arXiv:2007.11150), r²SCAN put the d states of Zn and Cd 1.6 to 3.2 eV too high.", "Energies are from the valence-band top, and states are counted down to −17 eV. A shell may have gaps between its marks, so its centre is a mean and needn't be a level. Weight in a distant band can pull a mark far out, and the centre too.", "The shares of the highest filled and the lowest empty state are means over any states that are degenerate with them. Those within 0.3 eV can differ, since a flatter band nearby can outweigh that state.", "The rest of the states lies in shells that aren't named, such as most elements' outer s, or in no orbital, as between the atoms. At the lowest empty state it is so large that the named shells are a poor description. Most metals' empty p shells aren't projected on, so their neighbours' counts and shares take in part of that weight.", "These states are calculated without spin–orbit coupling, which would split Se 4p.", "The remaining notes are on the crystal's structure and ground state.", "r²SCAN can choose the wrong magnetic order, or give one to a crystal that really has none."], "caution": "The crystal's structure or ground state is in some doubt; see the notes after the results.", "structure": {"origin_choice": 2, "cell": {"a": 10.536}, "sites": [["Zn", "8a", 0.125, 0.125, 0.125], ["Cr", "16d", 0.5, 0.5, 0.5], ["Se", "32e", 0.2594, 0.2594, 0.2594]], "relaxed_in": "r²SCAN", "starting_structure": "a calculated one from the Materials Project"}, "values": {"filled_shells": {"Zn 3d": {"electrons_per_atom": 10.0, "centre_eV": -7.01, "lower_mark_eV": -7.1, "upper_mark_eV": -6.7}, "Cr 3d": {"electrons_per_atom": 4.7, "centre_eV": -2.19, "lower_mark_eV": -4.7, "upper_mark_eV": -1.1}, "Se 4p": {"electrons_per_atom": 4.8, "centre_eV": -2.88, "lower_mark_eV": -5.1, "upper_mark_eV": -1.0}}, "shares_within_0.3_eV_of_the_valence_band_top_percent": {"Se 4p": 82, "Cr 3d": 15, "Zn 3d": 1, "the rest": 3}, "shares_within_0.3_eV_of_the_conduction_band_bottom_percent": {"Cr 3d": 62, "Se 4p": 11, "the rest": 27}, "shares_of_the_highest_filled_state_percent": {"Se 4p": 96, "Zn 3d": 1, "the rest": 2}, "shares_of_the_lowest_empty_state_percent": {"Cr 3d": 59, "Se 4p": 1, "the rest": 40}, "other_spins_edge_below_the_valence_band_top_eV": 0.09, "other_spins_edge_above_the_conduction_band_bottom_eV": 0.24, "top_and_bottom_have_opposite_spins": true}, "ground_state": {"method": "r²SCAN", "program": "our DFT code", "energy_above_hull_meV_per_atom": 0, "magnetic_order": "ferromagnetic"}, "notes_on_the_results": {"notes": ["The remaining notes are on the crystal's structure and ground state.", "The gap depends on the magnetic order: on the k-points of the final runs in r²SCAN, an order with opposed spins at +9.0 meV per Cr has a gap about 0.4 eV wider than the given order's.", "Without a U, the gap in r²SCAN of a compound with moments on an open d shell can be several times too narrow."]}, "run_times": {"this_property": ["Our DFT code, r²SCAN single point with density of states (14 atoms, 5×5×5 k-mesh, 9×9×9 k-mesh for the density of states, spin-polarised): 22 s on 16 vCPUs (AMD EPYC)."]}}